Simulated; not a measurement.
{"formula": "PbAm2O2", "space_group": "I4/mmm", "property": "relaxed structure and formation energy", "method": {"name": "r²SCAN", "program": "dft", "known_error": "On compounds of Pa to Cm in our tests, with or without rVV10, it missed over 50 measured formation enthalpies by 0.07 to 0.08 eV per atom and 147 volumes by 2.2% on average."}, "notes": ["DFT took every step of the relaxation. No distortion of lower symmetry was looked for, except any that an order of spins or orbitals brings, so the crystal may be unstable against one.", "The values with spin–orbit coupling rest on a further run, with no atom moved and the spins started along c. All the others leave it out. With Pa to Cm we haven't tested the coupling's effect on the formation energy against measurement, and it can differ much between functionals and between programs.", "The hull is built from a list of measured and predicted phases of these elements, in the same method. Most of those were relaxed by a learned potential and then loosely by DFT, which in a few left the potential's cell as it was.", "In our tests the cohesive energies of Th to Cm missed by up to 1 eV per atom.", "Without spin–orbit coupling, which lowers free atoms of Tl, Pb, Bi and Po, the cohesive energy is too high.", "The density takes Am's mass number as 243.", "The states at the Fermi level are averaged over about 0.1 eV.", "The formation energy is relative to fcc Pb, distorted double hcp Am (antiferromagnetic in r²SCAN, unlike the real metal) and O₂ molecules.", "Our list of phases has no other structure of this formula, so none was compared.", "Nearly all the compounds of Am from which the hull is built are copies of like elements' compounds, so a missing competing phase is likelier than usual.", "A partly filled 5f shell has several states in r²SCAN, and a calculation can end in one that is up to 0.1 eV per atom above the lowest, with another gap and another ranking of the magnetic orders. In our tests, r²SCAN's volumes for metals with moments on americium ran from 4 to 15% too large. In our tests against measurement, r²SCAN bound trivalent americium too weakly, by about 0.8 eV for each Am atom, and tetravalent by 0.4. So it can make americium divalent where it really isn't.", "The moments on americium are the spins alone, without the orbital moment. In trivalent americium, the usual kind, the orbital moment cancels the spin, so americium may really have no moment.", "Americium has no stable isotope, so this crystal is radioactive.", "DFT can miss strong correlation in the 5f bands of americium, so the real states at the Fermi level may be quite different.", "Without a U, r²SCAN can turn an insulating oxide or halide with moments into a metal.", "r²SCAN can give a metal moments that are too large, or that the real one lacks, and can choose the wrong order."], "caution": "Some of these results are doubtful; see the notes after them.", "structure": {"cell": {"a": 3.916, "c": 14.128}, "sites": [["Pb", "2a", 0, 0, 0], ["Am", "4e", 0, 0, 0.3348], ["O", "4d", 0, 0.5, 0.25]], "relaxed_in": "r²SCAN", "before_relaxation": {"source": "a guess, made by putting other elements into another crystal's structure, with its cell estimated from like compounds, by learned potentials and a fit to DFT's volumes", "space_group": "I4/mmm", "cell": {"a": 3.89, "c": 14.266}, "sites": [["Pb", "2a", 0, 0, 0], ["Am", "4e", 0, 0, 0.3309], ["O", "4d", 0, 0.5, 0.25]]}}, "values": {"formation_energy_eV_per_atom": -2.306, "energy_above_hull_meV_per_atom": 11, "cohesive_energy_eV_per_atom": 4.92, "band_gap_eV": 0.0, "states_at_fermi_level_per_eV_per_atom": 0.77, "unenhanced_sommerfeld_coefficient_mJ_per_K2_per_mol_of_atoms": 1.82, "density_g_per_cm3": 11.12, "volume_Å3_per_atom": 21.66, "magnetic_order": "ferromagnetic", "kind_of_order_is_decided_in_this_method": true, "net_moment_μB_per_formula_unit": 11.81, "formation_energy_with_spin_orbit_eV_per_atom": -2.408, "band_gap_with_spin_orbit_eV": 0.0, "states_at_fermi_level_with_spin_orbit_per_eV_per_atom": 1.27, "dimensions_of_bonding": 3, "is_polar": false, "nearest_neighbours_Å": {"Am–O": 2.3, "Pb–Am": 3.62}, "neighbours": {"Pb": "8 Am at 3.62 Å", "Am": "4 O at 2.30 Å and 4 Pb at 3.62 Å", "O": "4 Am at 2.30 Å"}, "shortest_distances_of_other_pairs_Å": {"Am–Am": 3.66, "Pb–Pb": 3.92}, "lowest_mixture_of_other_formulas": [{"formula": "Am2O3", "space_group": "Ia-3", "share_of_atoms": 0.667, "formation_energy_eV_per_atom": -3.215}, {"formula": "AmPb", "space_group": "P4/mmm", "share_of_atoms": 0.2, "formation_energy_eV_per_atom": -0.583, "structure_is_by_analogy": true}, {"formula": "AmPb3", "space_group": "Pm-3m", "share_of_atoms": 0.133, "formation_energy_eV_per_atom": -0.426, "structure_is_by_analogy": true}], "energy_above_that_mixture_meV_per_atom": 11}, "notes_on_the_results": {"notes": ["Through its 4 O, Am shares edges with 4 Am, and corners with 4 Am (Am–O–Am 117°). That count leaves out Pb.", "The relaxed crystal is itself among the listed phases, one built by analogy with a form of PbSm₂O₂.", "Spin–orbit coupling's change in the states at the Fermi level is so large that it may come from a sharp peak in the density of states, and is then unreliable."]}, "run_times": {"relaxation_and_ground_state": ["r²SCAN single point, 15 runs (spin-polarised): from 16 s (5 atoms, 100 k-points) to 94 s (5 atoms, 800 k-points) on 4 vCPUs (Intel Xeon), summing to 12 min.", "r²SCAN single point, 5 runs (spin-polarised): from 16 s (10 atoms, 288 k-points, light settings) to 83 s (10 atoms, 420 k-points) on 16 vCPUs (Intel Xeon), summing to 3.4 min.", "r²SCAN relaxation, 3 runs (spin-polarised): from 27 s (5 atoms, 400 k-points, 6 steps) to 3.0 min (10 atoms, 200 k-points, 7 steps) on 16 vCPUs (Intel Xeon), summing to 4.4 min.", "r²SCAN single point with band energies (5 atoms, 800 k-points, bands at 184 k-points, spin-polarised): 21 s on 16 vCPUs (Intel Xeon).", "r²SCAN single point with density of states (5 atoms, 243 k-points, 1,944-point k-mesh for the density of states, spin-polarised): 50 s on 4 vCPUs (Intel Xeon).", "r²SCAN+SOC single point with density of states (5 atoms, 243 k-points, 1,944-point k-mesh for the density of states): 75 s on 16 vCPUs (Intel Xeon).", "Together these used 3.4 vCPU-hours."]}}